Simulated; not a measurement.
{"material": "amorphous Sr₀.₅Ti₀.₅O₀.₉₁N₀.₃₉ on GaN", "family": "amorphous insulators on GaN and silicon carbide", "design": {"channel": "GaN", "host": "Ti", "guest": "Sr", "share": 0.5, "nitrogen": 0.3}, "what": "one cell of amorphous Sr₀.₅Ti₀.₅O₀.₉₁N₀.₃₉", "formula": "Sr23Ti23N18O42", "method": "Quenched from the melt with the learned potential PET-MAD, which also gave the vibrations, and relaxed with its cell in r²SCAN (our DFT code). The gap with vibrations is from one snapshot, so its difference from the gap at rest is noisy. A gap is at Γ. It passes over one filled level for every 20 anions, and up to as many empty ones that are spread over fewer than ten atoms. The optical permittivity is from r²SCAN in VASP.", "check_against_measurements": {"summary": "Barriers for holes were compared with 18 photoemission values from three groups, mostly of simple oxides on GaN. A change of insulator within one group's values was 0.63 eV off, against 1.03 eV for predicting no change, but among the metal oxides alone it was hardly better than predicting no change. Barriers for electrons failed the same check (1.6 eV off, no better than no change), and oxynitrides, the interface's own dipole and the other properties are unchecked.", "properties": {"barrier for holes": {"bar": "missed, with an error in a change of 0.63 eV, where 0.5 was allowed and predicting no change gives 1.03", "least_change_taken_as_resolved": "0.65 eV"}}, "failed": {"barrier for electrons": "an error in a change of 1.63 eV, against a bar of 0.50 and 1.60 for predicting no change"}}, "known_limit": "Against 12 measured cases on GaN and SiC, ten of this method's conduction edges were within about 0.8 eV, as often high as low. MgO's was about 3 eV too low, and that of an oxide of Al and Ti 1.5 eV too high. So a change in the barrier for electrons between insulators was no better than predicting none.", "caveats": ["By our own rule, a cell is partly crystallised if its cations' strongest Bragg peak is over half a perfect crystal's. Glassy ones have 0.15 to 0.4 of it, and some lie between.", "The hybrid's gaps of these glasses can miss those of real films by about 2 eV either way. Silica's is 9.9 eV against a measured 8.9 (Afanas'ev and Stesmans, 2000), and MgO's barriers on GaN are 2.3 eV for holes and 0.1 for electrons, against a measured 1.2 and 2.8 (Supardan and colleagues, 2019)."], "quench_ps": 13.8, "partly_crystallised": false, "density_g_cm3": 3.945, "optical_permittivity_zz": 4.229, "gap_ev": {"r2scan": 2.837, "hse06": 3.609, "dielectric_dependent_pbe0": 4.254, "dielectric_dependent_pbe0_with_vibrations": 4.467}, "cations": {"Sr": {"anions_around": 6.087, "median_bond_angstrom": 2.585}, "Ti": {"anions_around": 4.565, "median_bond_angstrom": 1.901}}, "largest_force_left_ev_angstrom": 0.052, "structure_from_learned_potential": {"lattice_angstrom": [[11.94, 0.0, 0.0], [0.0, 11.94, 0.0], [0.0, 0.0, 11.94]], "sites_fractional": [["O", 0.73, 0.3583, 0.071], ["Ti", 0.9592, 0.3655, 0.5091], ["O", 0.4542, 0.8976, 0.4154], ["Ti", 0.2091, 0.6976, 0.0236], ["O", 0.8744, 0.2621, 0.835], ["O", 0.868, 0.85, 0.2741], ["Sr", 0.369, 0.4786, 0.9339], ["Sr", 0.7561, 0.7044, 0.1927], ["Ti", 0.8072, 0.4818, 0.026], ["Sr", 0.0199, 0.6722, 0.8323], ["Sr", 0.0776, 0.9165, 0.5282], ["Sr", 0.0887, 0.1686, 0.261], ["Sr", 0.5496, 0.576, 0.3915], ["N", 0.3661, 0.6318, 0.0935], ["O", 0.9002, 0.5033, 0.1638], ["O", 0.6591, 0.9387, 0.3611], ["Sr", 0.7765, 0.5435, 0.6105], ["N", 0.4104, 0.8818, 0.2107], ["O", 0.1115, 0.9806, 0.1218], ["Ti", 0.8986, 0.4141, 0.8241], ["O", 0.4672, 0.9457, 0.6941], ["O", 0.7603, 0.4705, 0.8486], ["Ti", 0.2904, 0.5752, 0.2216], ["Sr", 0.6216, 0.2761, 0.4991], ["O", 0.9593, 0.5017, 0.7143], ["O", 0.2251, 0.6305, 0.8856], ["N", 0.6533, 0.0661, 0.5958], ["Ti", 0.598, 0.9645, 0.0062], ["O", 0.4395, 0.6628, 0.5836], ["Ti", 0.1552, 0.1804, 0.5797], ["Ti", 0.8291, 0.8295, 0.6792], ["Sr", 0.8182, 0.3183, 0.2608], ["O", 0.7368, 0.6904, 0.4201], ["Ti", 0.5564, 0.0668, 0.7283], ["O", 0.3165, 0.1036, 0.1418], ["O", 0.473, 0.3278, 0.0244], ["N", 0.9995, 0.7442, 0.4251], ["O", 0.5993, 0.3913, 0.3176], ["Sr", 0.3566, 0.8239, 0.8227], ["Ti", 0.5234, 0.9828, 0.2927], ["Ti", 0.2891, 0.6825, 0.5217], ["N", 0.086, 0.3191, 0.5917], ["Ti", 0.3541, 0.2684, 0.6873], ["Ti", 0.4734, 0.5301, 0.6589], ["O", 0.2092, 0.9085, 0.2957], ["Ti", 0.8512, 0.7959, 0.4164], ["O", 0.9388, 0.5194, 0.4845], ["Sr", 0.3611, 0.1693, 0.9432], ["N", 0.1664, 0.5982, 0.5714], ["N", 0.9753, 0.4664, 0.9521], ["Sr", 0.5643, 0.4763, 0.1343], ["N", 0.7431, 0.9143, 0.0183], ["O", 0.5205, 0.8206, 0.9834], ["Ti", 0.114, 0.9148, 0.98], ["N", 0.066, 0.7719, 0.0086], ["O", 0.5883, 0.4785, 0.5763], ["O", 0.3359, 0.4368, 0.265], ["N", 0.7095, 0.5906, 0.0406], ["N", 0.8397, 0.9112, 0.5319], ["N", 0.5773, 0.0667, 0.8899], ["Sr", 0.5741, 0.8299, 0.5554], ["N", 0.269, 0.8307, 0.5122], ["N", 0.2716, 0.8552, 0.0229], ["O", 0.3549, 0.4374, 0.636], ["O", 0.1667, 0.8989, 0.8072], ["O", 0.5835, 0.0328, 0.1499], ["Sr", 0.66, 0.6867, 0.876], ["Sr", 0.4422, 0.2558, 0.221], ["Sr", 0.3689, 0.0458, 0.5241], ["Ti", 0.0198, 0.6398, 0.5357], ["N", 0.2631, 0.1257, 0.7014], ["O", 0.2973, 0.3277, 0.8211], ["Sr", 0.9967, 0.2015, 0.9936], ["Ti", 0.7332, 0.0241, 0.4706], ["O", 0.8205, 0.3281, 0.5655], ["Sr", 0.7921, 0.0228, 0.1992], ["O", 0.1665, 0.1028, 0.9212], ["Sr", 0.8592, 0.1459, 0.6751], ["O", 0.9141, 0.1673, 0.1683], ["O", 0.7102, 0.7392, 0.6739], ["O", 0.8027, 0.9649, 0.7618], ["Sr", 0.0552, 0.7886, 0.2266], ["Ti", 0.4582, 0.7599, 0.1193], ["O", 0.1461, 0.0959, 0.4544], ["Sr", 0.6415, 0.2822, 0.9051], ["O", 0.5572, 0.6893, 0.211], ["N", 0.4965, 0.2145, 0.7072], ["Ti", 0.8459, 0.9178, 0.9034], ["O", 0.3055, 0.2473, 0.5304], ["O", 0.0491, 0.0799, 0.668], ["O", 0.9937, 0.3162, 0.3734], ["O", 0.4991, 0.5673, 0.8026], ["Ti", 0.0412, 0.4761, 0.1023], ["O", 0.7705, 0.1468, 0.3949], ["O", 0.4843, 0.1117, 0.3563], ["O", 0.0939, 0.3413, 0.1281], ["Sr", 0.2336, 0.4164, 0.4521], ["Ti", 0.1535, 0.0504, 0.7814], ["Sr", 0.1614, 0.4583, 0.7337], ["N", 0.3163, 0.6654, 0.3598], ["N", 0.1499, 0.5939, 0.1489], ["O", 0.8526, 0.7766, 0.844], ["Ti", 0.3263, 0.8295, 0.356], ["O", 0.9541, 0.7375, 0.6475], ["O", 0.9742, 0.9936, 0.9295], ["Ti", 0.2731, 0.9597, 0.1513]]}, "structure_after_r2scan": {"lattice_angstrom": [[12.338, -0.005, 0.209], [-0.005, 11.559, 0.108], [0.209, 0.108, 11.929]], "sites_fractional": [["O", 0.7402, 0.3647, 0.0803], ["Ti", 0.9441, 0.3497, 0.5071], ["O", 0.4557, 0.8823, 0.4196], ["Ti", 0.2168, 0.6913, 0.0259], ["O", 0.8675, 0.2715, 0.8343], ["O", 0.8698, 0.8536, 0.269], ["Sr", 0.3758, 0.4724, 0.9193], ["Sr", 0.721, 0.7622, 0.1791], ["Ti", 0.8214, 0.4898, 0.0307], ["Sr", 0.0434, 0.6912, 0.826], ["Sr", 0.0753, 0.9146, 0.5104], ["Sr", 0.0984, 0.1642, 0.2465], ["Sr", 0.5353, 0.583, 0.3928], ["N", 0.3673, 0.6256, 0.092], ["O", 0.9254, 0.4871, 0.154], ["O", 0.6563, 0.9381, 0.3625], ["Sr", 0.7695, 0.5472, 0.578], ["N", 0.4035, 0.8848, 0.2176], ["O", 0.1134, 0.9764, 0.1275], ["Ti", 0.9011, 0.4279, 0.8137], ["O", 0.4732, 0.9378, 0.6928], ["O", 0.7706, 0.4813, 0.8651], ["Ti", 0.2907, 0.5663, 0.2213], ["Sr", 0.6099, 0.2773, 0.4943], ["O", 0.9497, 0.5362, 0.7004], ["O", 0.2332, 0.6246, 0.8885], ["N", 0.6581, 0.0673, 0.5959], ["Ti", 0.6022, 0.9698, 0.0031], ["O", 0.4324, 0.6656, 0.5823], ["Ti", 0.1412, 0.1827, 0.5872], ["Ti", 0.8429, 0.8372, 0.6746], ["Sr", 0.8365, 0.3213, 0.2592], ["O", 0.7272, 0.69, 0.4197], ["Ti", 0.5532, 0.0679, 0.7213], ["O", 0.3061, 0.1075, 0.1502], ["O", 0.4846, 0.3303, 0.0217], ["N", 0.9813, 0.7299, 0.4322], ["O", 0.5733, 0.3973, 0.3174], ["Sr", 0.3726, 0.8061, 0.824], ["Ti", 0.5193, 0.9777, 0.3], ["Ti", 0.2846, 0.6736, 0.5276], ["N", 0.031, 0.2973, 0.6205], ["Ti", 0.3387, 0.2675, 0.6953], ["Ti", 0.48, 0.5442, 0.6711], ["O", 0.2026, 0.8967, 0.3004], ["Ti", 0.8463, 0.7923, 0.4102], ["O", 0.957, 0.5057, 0.4803], ["Sr", 0.3637, 0.1584, 0.9535], ["N", 0.1576, 0.5916, 0.5742], ["N", 0.9889, 0.4657, 0.9327], ["Sr", 0.5772, 0.4845, 0.1305], ["N", 0.7466, 0.9269, 0.0131], ["O", 0.5287, 0.8232, 0.9893], ["Ti", 0.1241, 0.9135, 0.9868], ["N", 0.0786, 0.7641, 0.0141], ["O", 0.5853, 0.4837, 0.5798], ["O", 0.3094, 0.4189, 0.2661], ["N", 0.734, 0.6055, 0.0579], ["N", 0.8399, 0.9149, 0.5235], ["N", 0.5741, 0.0739, 0.8852], ["Sr", 0.587, 0.8253, 0.5566], ["N", 0.2628, 0.8257, 0.5138], ["N", 0.2799, 0.8542, 0.0291], ["O", 0.3687, 0.4495, 0.696], ["O", 0.1805, 0.8804, 0.8104], ["O", 0.5827, 0.0256, 0.1513], ["Sr", 0.6811, 0.6842, 0.8756], ["Sr", 0.4369, 0.2615, 0.224], ["Sr", 0.3664, 0.0348, 0.5337], ["Ti", 0.0136, 0.632, 0.558], ["N", 0.252, 0.1206, 0.6916], ["O", 0.2877, 0.3058, 0.8368], ["Sr", 0.0033, 0.2019, 0.9793], ["Ti", 0.7333, 0.0269, 0.4666], ["O", 0.801, 0.3317, 0.5496], ["Sr", 0.7925, 0.036, 0.1972], ["O", 0.1723, 0.0871, 0.918], ["Sr", 0.8646, 0.1515, 0.6741], ["O", 0.9244, 0.1706, 0.16], ["O", 0.7307, 0.7373, 0.6711], ["O", 0.8155, 0.9698, 0.7619], ["Sr", 0.0493, 0.7726, 0.2281], ["Ti", 0.4469, 0.7643, 0.1169], ["O", 0.1603, 0.109, 0.4566], ["Sr", 0.6612, 0.2804, 0.9202], ["O", 0.5428, 0.6926, 0.2078], ["N", 0.4743, 0.1991, 0.6763], ["Ti", 0.8566, 0.9183, 0.9013], ["O", 0.2507, 0.3097, 0.5706], ["O", 0.0484, 0.0606, 0.6694], ["O", 0.0047, 0.3023, 0.3745], ["O", 0.5075, 0.6045, 0.8074], ["Ti", 0.0562, 0.4713, 0.0826], ["O", 0.7675, 0.1517, 0.3821], ["O", 0.4777, 0.1094, 0.3619], ["O", 0.1077, 0.3324, 0.1042], ["Sr", 0.1688, 0.4258, 0.4196], ["Ti", 0.1529, 0.0321, 0.7788], ["Sr", 0.1561, 0.4406, 0.7288], ["N", 0.3117, 0.6563, 0.3641], ["N", 0.1565, 0.5857, 0.1532], ["O", 0.8643, 0.7744, 0.848], ["Ti", 0.3228, 0.8239, 0.3597], ["O", 0.979, 0.7705, 0.6504], ["O", 0.9875, 0.9839, 0.9246], ["Ti", 0.2701, 0.9564, 0.1598]]}, "run_times": ["r²SCAN and HSE06 on the channel's crystal in our DFT code (4 atoms): 11 s on 16 vCPUs (Intel Xeon).", "melt, quench and vibrations of the glass with PET-MAD, 6 runs (106 atoms): 2,241 to 2,331 s each on 4 vCPUs (AMD EPYC).", "r²SCAN relaxation of the glass in our DFT code, 6 runs (106 atoms): 180 to 660 s each on 16 vCPUs (AMD EPYC, Intel Xeon).", "levels of the glass in our DFT code, once with HSE06 and twice with dielectric-dependent PBE0, 6 runs (106 atoms): 313 to 678 s each on 16 vCPUs (AMD EPYC, Intel Xeon).", "melt and quench of the insulator on the channel with PET-MAD, 10 runs (291 atoms): 719 to 1,641 s each on 16 vCPUs (AMD EPYC, Intel Xeon).", "r²SCAN relaxation of the stack in our DFT code, 10 runs (381 atoms): 580 to 1,296 s each on 16 vCPUs (AMD EPYC, Intel Xeon)."]}